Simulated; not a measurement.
{"formula": "Ba4CaB3N6", "space_group": "Im-3m", "property": "surface energy and work function", "of": {"face": "(2 1 1)", "terminations": ["N (out of 3 N), with Ba2CaB at 1.11 Å beneath it as cut", "2 N (out of 3 N), with Ba2B2 at 0.55 Å beneath it as cut"]}, "method": {"name": "r²SCAN on a slab", "program": "dft", "known_error": "In our r²SCAN tests, work functions were 0.2 eV too low on average and up to 0.7 (37 faces of 16 crystals), and five elements' mean surface energies within 21% of measurement; compounds' are untested."}, "notes": ["The surface stress is rough: in our test on one face of a metal, it went from 0.8 to 1.9 N/m with the mesh and the thickness.", "The cut shares one plane's atoms unevenly between the two sides, and a face that ends in a whole plane can have very different values.", "The cut breaks 15.7 Ba–N (2.86 Å) and 5.2 Ca–N (2.59 Å) bonds per nm², for the two new faces together.", "The slab's two sides differ, so its energy and stress are their means, and any pair of numbers is in the order of the terminations.", "The slab is bare and stoichiometric. A learned potential (PET-OMat) chose its cut and starting positions, from which r²SCAN relaxed it, with its middle held. A reconstruction may have been missed, and no other thickness was tried."], "caution": "Some of these results are doubtful; see the notes after them.", "structure": {"cell": {"a": 7.899}, "sites": [["Ba", "8c", 0.25, 0.25, 0.25], ["Ca", "2a", 0, 0, 0], ["B", "6b", 0, 0.5, 0.5], ["N", "12e", 0.3281, 0, 0]], "relaxed_in": "r²SCAN", "starting_structure": "a guess, made by putting other elements into another crystal's structure, and relaxing or resizing it with learned potentials", "slab": {"atoms": 56, "thickness_A": 12.9, "surface_cell": {"a": 6.84, "b": 11.17, "gamma": 90.0}}}, "values": {"mean_surface_energy_J_per_m2": 0.51, "work_function_eV": [2.72, 1.8], "mean_tensile_surface_stress_averaged_over_directions_N_per_m": -0.1, "outer_atoms_move_out_from_slab_middle_A": [{"N": -0.77}, {"N": -0.58}]}, "ground_state": {"method": "r²SCAN", "program": "dft", "energy_above_hull_meV_per_atom": 49, "magnetic_order": "none"}, "notes_on_the_results": {"notes": ["Those differ slightly, which adds to the error of any difference between the runs, and can by itself fail a check.", "The remaining notes are on the crystal's structure and ground state.", "The ground state's Fermi level lies about 0.3 eV above a gap of about 2.9 eV, with 1 electron between them for every 14 atoms."]}, "run_times": {"this_property": ["The learned potential PET-OMat, first guess at the structure, which DFT may not use (14 atoms): 8 s on 4 vCPUs (AMD EPYC).", "The learned potential PET-OMat, screening and relaxations of candidate slabs, 3 runs (at most 112 atoms): from 88 s (1 face) to 6.6 min (7 faces) on 16 vCPUs (AMD EPYC), summing to 13 min.", "r²SCAN relaxation in a fixed cell, 3 runs (cell with vacuum): from 25 s (42 atoms, 25 k-points, 6 steps) to 1.8 min (56 atoms, 24 k-points, 9 steps) on 16 vCPUs (AMD EPYC), summing to 2.7 min.", "r²SCAN single point (42 atoms, 49 k-points, cell with vacuum): 58 s on 16 vCPUs (AMD EPYC).", "r²SCAN single point, 2 runs (14 atoms): 93 s (768 k-points) and 1.7 min (833 k-points) on 4 vCPUs (Intel Xeon).", "r²SCAN single point, 3 runs: from 25 s (28 atoms, 64 k-points, cell with vacuum) to 57 s (56 atoms, 40 k-points, cell with vacuum) on 16 vCPUs (AMD EPYC), summing to 2.1 min.", "r²SCAN single point with band energies (28 atoms, 64 k-points, bands at 13 k-points, cell with vacuum): 28 s on 16 vCPUs (AMD EPYC).", "Together these used 5.3 vCPU-hours.", "These runs were for 3 cuts of its faces together."]}}